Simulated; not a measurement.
{"formula": "Sr2Cu5F14", "space_group": "C2/c", "property": "relaxed structure and formation energy", "method": {"name": "r²SCAN", "program": "dft", "known_error": "On oxides and halides in our tests, it missed measured formation enthalpies by 0.07 eV per atom and volumes by 1% on average. Its competing phases and elements may have used any of our builds. Put on one zero, their energies agreed within 0.13 meV per atom in nine of ten, but about one magnetic run in fifty ended in another state."}, "notes": ["The hull is built from a list of measured and predicted phases of these elements, in the same method. Most of those were relaxed by a learned potential and then loosely by DFT, which in a few left the potential's cell as it was.", "In our tests the cohesive energies of 22 transition metals missed by 0.4 eV per atom on average, and a compound carries its elements' errors in proportion.", "A label such as Cu1 counts that element's sites, in the structure's order.", "The formation energy is relative to fcc Sr (ferromagnetic in r²SCAN, unlike the real metal; the moments lower that metal by about 8 meV per Sr atom), fcc Cu and F₂ molecules.", "Our list of phases has no other structure of this formula, so none was compared.", "r²SCAN can choose the wrong magnetic order, or give one to a crystal that really has none."], "caution": "Some of these results are doubtful; see the notes after them.", "structure": {"cell": {"a": 17.738, "b": 6.444, "c": 10.307, "beta": 118.35}, "sites": [["Sr", "8f", 0.1692, 0.1183, 0.1382], ["Cu", "4e", 0, 0.1382, 0.25], ["Cu", "8f", 0.0396, 0.3538, 0.642], ["Cu", "8f", 0.176, 0.3841, 0.4938], ["F", "8f", 0.0408, 0.3514, 0.1386], ["F", "8f", 0.044, 0.062, 0.6465], ["F", "8f", 0.0775, 0.351, 0.8976], ["F", "8f", 0.1101, 0.1363, 0.4109], ["F", "8f", 0.1488, 0.3444, 0.6506], ["F", "8f", 0.2207, 0.3673, 0.3598], ["F", "8f", 0.2467, 0.0895, 0.8883]], "relaxed_in": "r²SCAN", "before_relaxation": {"source": "a calculated one from the Open Quantum Materials Database", "space_group": "C2/c", "cell": {"a": 17.499, "b": 6.399, "c": 9.91, "beta": 117.84}, "sites": [["Sr", "8f", 0.1662, 0.119, 0.1305], ["Cu", "4e", 0, 0.128, 0.25], ["Cu", "8f", 0.0384, 0.3626, 0.6421], ["Cu", "8f", 0.1827, 0.3902, 0.4959], ["F", "8f", 0.038, 0.3399, 0.1394], ["F", "8f", 0.0412, 0.0692, 0.6438], ["F", "8f", 0.0816, 0.3535, 0.8992], ["F", "8f", 0.1157, 0.1401, 0.4121], ["F", "8f", 0.1459, 0.3618, 0.6454], ["F", "8f", 0.2229, 0.3667, 0.3488], ["F", "8f", 0.2381, 0.1023, 0.8864]]}}, "values": {"formation_energy_eV_per_atom": -2.509, "energy_above_hull_meV_per_atom": 22, "cohesive_energy_eV_per_atom": 4.19, "band_gap_eV": 1.21, "gap_is_direct": false, "least_direct_gap_eV": 1.25, "density_g_per_cm3": 4.86, "volume_Å3_per_atom": 12.34, "magnetic_order": "antiferromagnetic", "kind_of_order_is_decided_in_this_method": true, "net_moment_μB_per_formula_unit": 0.0, "dimensions_of_bonding": 3, "is_polar": false, "nearest_neighbours_Å": {"Cu–F": 1.87, "Sr–F": 2.5}, "neighbours": {"Sr": "9 F at 2.50 to 2.92 Å [1 more F at 3.01 Å]", "Cu1": "6 F (2 at 1.87, 2 at 2.05 and 2 at 2.12 Å) [CuF₆ octahedron, uneven bonds, angles 79 to 102°]", "Cu2": "6 F (4 at 1.88 to 1.92 and 2 at 2.39 to 2.55 Å) [CuF₆ octahedron, uneven bonds, angles 78 to 102°]", "Cu3": "6 F (4 at 1.88 to 1.92 and 2 at 2.30 to 2.37 Å) [CuF₆ octahedron, uneven bonds, angles 78 to 104°]", "F1": "3 Cu (1 at 1.90, 1 at 2.12 and 1 at 2.55 Å, the nearest two 129° apart) and 1 Sr at 2.73 Å", "F2 and F4": "2 Cu at 1.87 to 2.05 Å (123 to 128° apart) and 1 Sr at 2.54 to 2.64 Å", "F3": "3 Cu (1 at 1.92, 1 at 2.30 and 1 at 2.39 Å) and 1 Sr at 2.69 Å", "F5": "2 Cu at 1.90 and 1.91 Å (128° apart) and 1 Sr at 2.92 Å", "F6": "2 Cu at 1.89 and 2.37 Å and 2 Sr at 2.53 and 2.58 Å", "F7": "1 Cu at 1.88 Å and 2 Sr at 2.50 and 2.64 Å"}, "shortest_distances_of_other_pairs_Å": {"Cu–Cu": 3.09, "Sr–Cu": 3.47}, "lowest_mixture_of_other_formulas": [{"formula": "SrCuF4", "space_group": "I4/mcm", "share_of_atoms": 0.571, "formation_energy_eV_per_atom": -3.055, "structure_is_from": "the Materials Project"}, {"formula": "CuF2", "space_group": "P2_1/c", "share_of_atoms": 0.429, "formation_energy_eV_per_atom": -1.833, "structure_is_from": "the Materials Project"}], "energy_above_that_mixture_meV_per_atom": 22}, "notes_on_the_results": {"notes": ["DFT reaches this structure both by itself and after a learned potential has taken the relaxation's first steps. No distortion of lower symmetry was looked for, except any that an order of spins or orbitals brings, so the crystal may be unstable against one.", "Through its 9 F, Sr shares a face with 1 Cu, edges with 2 Sr and 4 Cu, and corners with 7 Cu. Through its 6 F, Cu1 shares edges with 2 Sr, and corners with 2 Sr and 8 Cu (Cu–F–Cu 118 to 129°). Through its 6 F, Cu2 shares edges with 1 Sr and 2 Cu, and corners with 4 Sr and 6 Cu (Cu–F–Cu 103 to 129°). Through its 6 F, Cu3 shares a face with 1 Sr, edges with 2 Sr and 1 Cu, and corners with 2 Sr and 4 Cu (Cu–F–Cu 103 to 128°).", "The band gap is indirect, from the zone-boundary point k = (0.5, 0.5, −0.5) to the zone-boundary point k = (1, 0, −0.5). The least direct gap lies at the zone-boundary point k = (1, 0, −0.5). Here k is in the reciprocal axes of the conventional cell.", "Without a U, the gap in r²SCAN of a compound with moments on an open d shell can be several times too narrow."]}, "run_times": {"relaxation_and_ground_state": ["The learned potential PET-MAD, first guess at the structure, which DFT may not use (42 atoms): 17 s on 4 vCPUs (Intel Xeon).", "r²SCAN single point, 90 runs: from 9 s (42 atoms, 24 k-points, spin-polarised, light settings) to 2.7 min (42 atoms, 72 k-points, spin-polarised) on 16 vCPUs, summing to 43 min.", "r²SCAN relaxation, 5 runs (42 atoms, spin-polarised): from 30 s (24 k-points, 6 steps) to 2.0 min (24 k-points, 9 steps) on 16 vCPUs, summing to 5.2 min.", "r²SCAN single point with band energies, 2 runs (42 atoms, 72 k-points, spin-polarised): 67 s (bands at 22 k-points) and 89 s (bands at 63 k-points) on 16 vCPUs (AMD EPYC).", "Together these used 13 vCPU-hours."]}}